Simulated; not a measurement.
{"step": "SiI3CH2CHCH2* → CH2CHCH2* + SiI3*", "face": "CoSi₂(110)", "about": "Part of a network of reactions for the thermal atomic layer deposition of CoSi2 on itself. The slab was cut from the crystal at rev-vdW-DF2's lattice (a = 5.349 Å), and is 7.6 Å thick, with its lowest 60% of atoms held and Co and Si outermost. In rev-vdW-DF2 its surface energy is 16% above that of the lowest face that was tried, (111), at chemical potentials midway between those of the film's equilibria with its two neighbouring solids. In rev-vdW-DF2's tests of this slab with Cl, CO and an adatom, a finer k-mesh than the energies' moved an energy of adsorption by up to 0.03 eV (1.8%), a wider cell (where the site was the same) by 0.02 eV (1.3%), and more held layers by 0.03 eV (1.8%), where the percentages are of those energies' mean size.", "method": "Plane-wave PAW DFT in our DFT code. rev-vdW-DF2 made the structures and vibrations, from starts that learned potentials proposed, and r²SCAN+rVV10, optB88-vdW and RPBE are single points on those structures. optB88-vdW is close kin to rev-vdW-DF2, so their agreement shows little, and RPBE has no dispersion, so it binds large fragments too weakly. A star marks what is adsorbed. Each fragment is alone in its cell on a clean face, where a film that grows is crowded and rough. Energies are electronic, with no zero-point energy unless they say so. The slab is Co30Si60, with its lowest 54 atoms held, in a cell of 1.21 nm² by 27.5 Å, with a dipole correction. Its k-mesh is 2×2 shifted for structures and 3×3 shifted for energies, which are extrapolated from a Gaussian smearing of 0.2 eV. Each energy had a search for lower electronic states. rev-vdW-DF2's also tested for a magnet, and the other methods have spin only where it found one. Wavenumbers are with the slab held still, so by the reduced mass the stretch of a bond to one of its atoms is too low, by up to about half where that atom is much the lighter. Reactants and products are each at their lowest found, and apart, from runs that aren't among those timed here. For a metal complex that any cycle doses, a whole silane, H2, O2, O3 and N2O, that is only among the forms in which it lands from the gas. Free molecules and solids were relaxed in rev-vdW-DF2 too, in cells and meshes of their own, and each method has one cutoff for them and the slab. Atoms count as bonded within 1.22 times the sum of their covalent radii plus 0.1 Å, and hollows of different stacking aren't told apart.", "search": "The learned potential PET-MAD began 18 scans and 40 guesses with the bonds half made, and refined the lowest, which it also tried at 24 other places. Another learned potential climbed from 32 copies of the lowest tops. DFT tried 3 of the lowest paths, and a lower one may exist. Moves between sites and conformers are taken to be faster than the step. One calculator jumped between all these structures, which is the likely cause of any warning on its trajectory's energy.", "known_errors": ["Against 15 barriers of small molecules on Ru, Rh, Ir and NiAl, derived from measurements (three are those of functionals that match molecular beams, one of them RPBE), the mean absolute error was 0.41 eV (46% of the mean size) in rev-vdW-DF2, 0.50 (55%) in r²SCAN+rVV10, 0.35 (39%) in optB88-vdW and 0.16 (18%) in RPBE. On average rev-vdW-DF2 put the 7 from the gas 0.56 eV (77%) too low, the 5 splittings on the surface 0.29 eV (31%) too low and the 3 recombinations 0.28 eV (22%) too high. In rev-vdW-DF2, 29 differences between them of over 0.2 eV (0.87 on average) were 58% off, and 86% had the right sign. So rev-vdW-DF2 missed our pass mark (0.2 eV and 25%, with differences under 50% off and 85% right in sign). RPBE met it. Trends between faces are barely tested. No measured case had a halogen, a precursor or a large ligand, or was on Mo or a silicide.", "A random 162 steps were searched again on PET-MAD alone, about three times as hard and from another seed. In rev-vdW-DF2 its top was over 0.1 eV lower (about 14% of a typical barrier) in 24, and that much higher in 11. Only 10 of the lower ones were converged saddles that lead to the products, and those were at most 0.5 eV lower.", "As a test of the program alone, VASP made r²SCAN+rVV10 single points on the same structures for 1099 steps of smaller fragments without spin. Its barriers differed from our DFT code's by a mean 0.004 eV (0.6% of their mean size), and by at most 0.03."], "outcome": "The top is a saddle that was converged on DFT's forces, with a negative curvature along its mode. DFT relaxations from its two sides gave the structures before and after it. Those could stop at 0.05 eV/Å, so either may be a shelf and no true minimum.", "top_above_the_reactants_eV": {"rev-vdW-DF2": 1.18, "r²SCAN+rVV10": 1.4, "optB88-vdW": 1.22, "RPBE": 1.32, "range": "0.22 eV, 17% of their mean size (0.22 eV without RPBE)"}, "top_above_the_free_molecule_eV": {"rev-vdW-DF2": -0.57, "r²SCAN+rVV10": -0.61, "optB88-vdW": -0.61, "RPBE": 1.32, "range": "1.93 eV, 248% of their mean size (0.04 eV without RPBE)", "signs": "differ, but only by RPBE's"}, "reaction_energy_eV": {"rev-vdW-DF2": -0.84, "r²SCAN+rVV10": -0.93, "optB88-vdW": -0.65, "RPBE": -0.79, "range": "0.28 eV, 35% of their mean size (0.28 eV without RPBE)", "signs": "agree"}, "rates": {"about": "By transition-state theory, at kT/h over the highest in free energy of the top and the two sides, with no tunnelling, diffusion or count of equivalent paths. Where two fragments meet, a constant is per site, and is to be multiplied by both coverages. The adsorbate's atoms vibrate harmonically on a rigid slab, with imaginary modes and those under 50 cm⁻¹ raised to that, which understates the entropy of what is loosely bound.", "°C": [200, 300, 400], "forward": {"rev-vdW-DF2_zero_point_change_to_the_top_eV": -0.08, "rev-vdW-DF2_prefactor_over_the_top_at_300_°C_per_s": "4.5e+13", "log10_rate_constant_per_s": {"rev-vdW-DF2": [1.9, 4.0, 5.5], "r²SCAN+rVV10": [-0.4, 2.1, 3.9], "optB88-vdW": [1.4, 3.6, 5.2], "RPBE": [0.4, 2.8, 4.5], "range": [2.3, 1.9, 1.6], "range_without_RPBE": [2.3, 1.9, 1.6]}}, "backward": {"rev-vdW-DF2_zero_point_change_to_the_top_eV": -0.04, "rev-vdW-DF2_prefactor_over_the_top_at_300_°C_per_s": "6.1e+12", "log10_rate_constant_per_s": {"rev-vdW-DF2": [-8.3, -4.6, -2.0], "r²SCAN+rVV10": [-11.6, -7.3, -4.3], "optB88-vdW": [-6.8, -3.4, -1.0], "RPBE": [-9.2, -5.4, -2.6], "range": [4.8, 3.9, 3.3], "range_without_RPBE": [4.8, 3.9, 3.3]}}, "from_the_gas": {"about": "Of an ideal gas that is trapped at every collision, and then either leaves or takes this step, on 15 sites a nm².", "collisions_per_site_and_s_at_10_Pa": [3800.0, 3500.0, 3200.0], "log10_chance_per_collision": {"rev-vdW-DF2": [-0.7, -1.6, -2.2], "r²SCAN+rVV10": [-0.4, -1.2, -1.9], "optB88-vdW": [-0.4, -1.3, -1.9], "RPBE": [-20.7, -18.2, -16.3], "range": [20.3, 17.0, 14.4], "range_without_RPBE": [0.3, 0.4, 0.3]}}}, "in_rev-vdW-DF2": {"apart": {"SiI3CH2CHCH2*": "C to 1 Si (×2); I to 1 Co", "CH2CHCH2*": "C to 1 Co and 1 Si; C to 1 Co; C to 1 Si", "SiI3*": "I to 1 Co; Si to 1 Co and 1 Si; I to 1 Si"}, "along_the_path": {"before": {"eV_against_the_top_on_the_structures_mesh": -1.19, "parting_C6–Si9_Å": 1.88, "bonded": "C to 1 Si (×2); I to 1 Co"}, "top": {"eV_against_the_top_on_the_structures_mesh": 0.0, "parting_C6–Si9_Å": 2.59, "bonded": "C to 1 Si (×3); I to 1 Si; I to 1 Co"}, "after": {"eV_against_the_top_on_the_structures_mesh": -0.87, "parting_C6–Si9_Å": 6.38, "bonded": "C to 1 Si (×2); C to 1 Co; I to 1 Co (×2); I to 1 Si"}}, "at_the_top": {"bonds_to_the_slab_Å": {"C1–Si(s)": [1.95], "C4–Si(s)": [1.94], "C6–Si(s)": [2.41], "I10–Si(s)": [3.07], "I11–Co(s)": [2.65]}, "own_bonds_Å": {"C1–C4": 1.51, "C4–C6": 1.47, "Si9–I10": 2.65, "Si9–I11": 2.68, "Si9–I12": 2.53}, "bader_charge_e": -1.34, "bader_charges_e": {"C1": -0.6, "C4": -0.51, "C6": -0.25, "Si9": 0.83, "I10": -0.32, "I11": -0.28, "I12": -0.4}, "work_function_eV": {"clean": 5.09, "with_it": 4.95}, "d_band_centre_of_the_bonded_atoms_when_clean_eV": -1.17, "largest_move_of_a_slab_atom_Å": 0.4, "wavenumbers_cm-1": "297i 17 22 29 48 49 56 66 79 98 168 205 228 238 260 308 389 476 539 657 696 821 846 895 997 1073 1099 1165 1270 1346 1377 2917 2968 2970 2981 3087", "structure_Å": "C1 0.00 0.00 1.72; H2 -0.42 -0.57 2.57; H3 -0.38 1.03 1.80; C4 1.51 0.02 1.74; H5 1.96 0.76 2.42; C6 2.20 -1.28 1.75; H7 1.71 -2.13 1.27; H8 3.17 -1.43 2.25; Si9 1.20 -2.71 3.66; I10 2.68 -4.63 2.59; I11 -1.22 -3.40 2.71; I12 1.01 -3.40 6.08; Si(s) -0.67 -0.73 0.04; Si(s) 2.16 0.29 -0.08; Si(s) 3.57 -3.57 -0.15; Co(s) -1.12 -3.07 0.08"}}, "notes": ["SiI3CH2CHCH2* is taken as it lands from the gas, with no full bond from its Si to the slab. A form with one may be much lower, and may be the one in which it lands on another face."], "run_times": ["a search for a fragment's poses with the learned potential PET-MAD (102 atoms): 1,025 s on 16 vCPUs (AMD EPYC).", "a search for a step's saddles with the learned potential PET-MAD (102 atoms): 2,696 s on 16 vCPUs (Intel Xeon).", "rev-vdW-DF2 search for a saddle and its ends in our DFT code, with the learned potential PET-MAD choosing the steps, 2 runs (102 atoms): 682 to 1,295 s each on 16 vCPUs (AMD EPYC).", "rev-vdW-DF2 relaxation of a slab in our DFT code (90 atoms): 25 s on 16 vCPUs (AMD EPYC).", "rev-vdW-DF2 single point on a slab in our DFT code, with a search for lower electronic states, 3 runs (90 to 102 atoms): 54 to 509 s each on 16 vCPUs (Intel Xeon).", "r²SCAN+rVV10 single point on a slab in our DFT code, with a search for lower electronic states, 2 runs (90 to 102 atoms): 262 to 351 s each on 16 vCPUs (Intel Xeon).", "optB88-vdW single point on a slab in our DFT code, with a search for lower electronic states, 2 runs (90 to 102 atoms): 65 to 86 s each on 16 vCPUs (AMD EPYC).", "RPBE single point on a slab in our DFT code, with a search for lower electronic states, 2 runs (90 to 102 atoms): 54 to 65 s each on 16 vCPUs (AMD EPYC).", "searches for saddles and their ends with a learned potential, and not DFT (102 atoms): 19 s on one shared H100.", "rev-vdW-DF2 force constants of an adsorbate by finite differences in our DFT code, 2 runs (102 atoms): 498 to 635 s each on 16 vCPUs (AMD EPYC)."]}